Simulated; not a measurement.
{"title": "Infrared bands before and after a step. Co-reactant's ligand exchange, on hydroxylated α-Al₂O₃(0001), with 15.3 bridging OH per nm²: first MoCl₅ binds at O–H and loses Cl as HCl; and in this step H₂O replaces the grafted group's Cl with OH, releasing HCl", "sort": "co-reactant's ligand exchange", "process": "Steps of this sort occur in a co-reactant's half-cycle of atomic layer deposition. These molecules and this surface are one of many combinations that were calculated for comparison, and need not be a working process.", "equation": "O–MoCl₄* + H₂O → O–MoCl₃(OH)* + HCl", "notation": "A star marks what is bound to the surface. The atoms before a grafted atom count the surface's hydrogens that its ligands have taken, and it may be bonded to more.", "surface": "hydroxylated α-Al₂O₃(0001), with 15.3 bridging OH per nm², carrying the product of O–H* + MoCl₅ → O–MoCl₄* + HCl. Its Mo atom is bonded to one O of the face's own", "molecules": ["MoCl₅, molybdenum pentachloride", "H₂O, water", "HCl, hydrogen chloride"], "series": [{"series": "on several surfaces: first MoCl₅ binds at X–H and loses Cl as HCl; and in this step H₂O replaces the grafted group's Cl with OH, releasing HCl", "what_changes": "the surface", "here": "hydroxylated α-Al₂O₃(0001), with 15.3 bridging OH per nm²"}, {"series": "on hydroxylated α-Al₂O₃(0001), with 15.3 bridging OH per nm²: first MCl₅ binds at O–H and loses Cl as HCl; and in this step H₂O replaces the grafted group's Cl with OH, releasing HCl", "what_changes": "the central atom M", "here": "Mo"}, {"series": "on hydroxylated α-Al₂O₃(0001), with 15.3 bridging OH per nm²: first a precursor of Mo binds at O–H and loses Cl as HCl; and in this step H₂O replaces the grafted group's Cl with OH, releasing HCl", "what_changes": "the rest of the precursor", "here": "MoCl₅"}], "method": {"structures": "The slab was cut from the bulk crystal, with 4 Al–O₃–Al layers, of which the lowest is held. Each outer Al was replaced by three H. Its back is bare and relaxed. The cell has r²SCAN+rVV10's own lattice constants. A learned potential (or in a few steps a rule) proposed the step's product, and r²SCAN+rVV10 in our DFT code relaxed it and the surface before the step. Lower forms may exist. The periodic cell is 12.58 by 12.58 Å at 120°, with about 10 Å of vacuum along z. For this record each method relaxed all but the 35 held atoms again, in that same cell, by our quasi-Newton optimiser on VASP's forces, to 0.015 eV/Å unless a doubt says otherwise.", "dft": "Plane-wave PAW DFT in VASP 6.6.1, with a cutoff of 520 eV, the Γ point alone, Gaussian smearing of 0.01 eV, a dipole correction, and no spin unless a note says so. A value is r²SCAN+rVV10's unless it names another method.", "vibrations": "Each method's force constants are from central differences of its forces, at ±0.03 Å, or ±0.015 Å for an H on C, N, O, F or another H. Only the atoms whose positions are listed move: the added and the reacting groups, some other groups whose bond to H the step stretches, shortens or turns, and some of the atoms that hold them. The others are held in place, and atoms that a translation of the slab relates share their constants.", "bands": "A band gathers nearby modes with one assignment, and gives their summed intensity and their mean wavenumber, weighted by the intensities of r²SCAN+rVV10's modes. Another method's modes, and those with every moving H replaced by D, are matched by overlap, and left out where that is poor. Modes under 300 cm⁻¹ aren't given, nor the slab's own, nor most that are dark because like groups move out of phase. A band's coupling is the kinetic energy that the held neighbours would have as free masses, as a share of its own. It's stated from 4%, where the band is less sure, and the band is left out from 8%, or from 30% for a ligand's own motion. Some that are given still lie among the slab's own phonons, and would mix with them.", "assignments": "Our code makes the assignments, by each bond's share of the potential energy and the bends' kinetic energies. Shares are rough for bends, and for bonds in a ring or a bridge, so a name with a share under half is unsure too. “On” lists a group's bonded neighbours, and a dash says nothing of a bond's order. Symmetric and antisymmetric compare a bridge's bonds to like atoms, and otherwise the like bonds of the atom that is named first. A skeletal bend changes the directions of the named atom's bonds to heavy atoms. Its share is scaled down above 1100 cm⁻¹, where such motion is mostly recoil. A group is called hydrogen-bonded if its H points towards a C, N, O or F within 2.2 Å, and weakly so within 2.6 Å. Those limits are 2.3 and 2.9 Å for a heavier chalcogen or halogen, and 1.8 and 2.05 Å for a hydride. A force constant is the Cartesian one between the bond's two atoms, along the bond, and not a valence one.", "intensities": "An intensity is the usual double-harmonic one, per mole of cells, for only the named directions of the field. The normal one is from the slope of the whole cell's dipole, so it includes the slab's screening, and is that for a field in the vacuum. That slope is found from the forces in fields of ±0.1 V/Å in PBEsol, and otherwise from the displacements. No in-plane one is given for a structure with spin, a gap under 0.5 eV or Born charges that failed our checks, where a band that looks weak may be strong for a field along the surface.", "anharmonicity": "“With anharmonicity” is an estimate for stretches of H, which takes each bond as a Morse oscillator whose exponent is from DFT's forces at ±0.06 Å, with one exponent for all of a carbon's H. It's rough for hydrogen-bonded groups."}, "known_errors": ["Against 27 measured bands of groups on oxides and nitrides, mostly as powders or films, r²SCAN+rVV10's wavenumbers (with anharmonicity for stretches of H, and otherwise harmonic) are a median 1.5% off, or 27 cm⁻¹, with 11 too high. 25 are within 6%, and the worst is 9% off. Of 24 differences of 20 cm⁻¹ or more between like bands, 19 have the right sign, and their median error is 60%. 2 more measured bands couldn't be matched with a calculated one. 1 hadn't finished, and couldn't turn the verdict. That missed our marks, which were a median of 2.5%, nine in ten within 6%, four signs in five, and differences to 50%.", "Intensities weren't checked on surfaces. In 21 measured bands of 8 small gases, r²SCAN+rVV10's are a median 18% off, and lie between 0.7 and 1.6 times the measured ones, which are themselves unsure by 10 to 20%.", "The former's intensities of over 10 km/mol changed by a median of under 1% (at most 87%).", "The former's intensities of over 10 km/mol changed by a median 3% (at most 25%).", "Wavenumbers are unscaled, and are for this one structure at rest, with its periodic images moving in phase. Overtones, Fermi resonances, line widths, temperature, other conformers and sites, and coupling to groups that are held are all left out."], "before_the_step": {"moving_atoms": "AlMoHO₂Cl₄", "modes_given": "6 of 27", "bands": [{"assignment": "O–H stretch of weakly hydrogen-bonded OH on two Al", "at": "O126", "modes": 1, "harmonic_per_cm": {"r²SCAN+rVV10": 3729, "rev-vdW-DF2": 3586, "PBEsol": 3567}, "with_anharmonicity_per_cm": 3519, "harmonic_with_D_per_cm": 2718, "bond_Å": {"r²SCAN+rVV10": 0.963, "rev-vdW-DF2": 0.974, "PBEsol": 0.977}, "force_constant_eV_per_Å2": 47.9, "hydrogen_bond": "2.37 Å from H to Cl"}, {"assignment": "Mo–O stretch of O on Al and Mo", "at": "O119", "modes": 1, "harmonic_per_cm": {"r²SCAN+rVV10": 924, "rev-vdW-DF2": 898, "PBEsol": 912}, "harmonic_with_D_per_cm": 923, "normal_intensity_km_per_mol": {"r²SCAN+rVV10": 120, "rev-vdW-DF2": 100, "PBEsol": 110}, "bond_Å": {"r²SCAN+rVV10": 1.709, "rev-vdW-DF2": 1.72, "PBEsol": 1.711}, "force_constant_eV_per_Å2": 42.2}, {"assignment": "bend of OH on two Al", "at": "O126", "modes": 1, "harmonic_per_cm": {"r²SCAN+rVV10": 880, "rev-vdW-DF2": 859, "PBEsol": 853}, "harmonic_with_D_per_cm": 706}, {"assignment": "antisymmetric Mo–Cl stretch of Cl on Mo", "at": "Cl155 Cl156 Cl157 Cl158", "coupling_percent": 12, "modes": 2, "harmonic_per_cm": {"r²SCAN+rVV10": 381, "rev-vdW-DF2": 372, "PBEsol": 382}, "range_per_cm": [373, 386], "harmonic_with_D_per_cm": 382, "normal_intensity_km_per_mol": {"r²SCAN+rVV10": 1.5, "rev-vdW-DF2": 3.0, "PBEsol": 6.3}, "bond_Å": {"r²SCAN+rVV10": 2.329, "rev-vdW-DF2": 2.335, "PBEsol": 2.315}, "force_constant_eV_per_Å2": 10.0}, {"assignment": "symmetric Mo–Cl stretch of Cl on Mo", "at": "Cl155 Cl156 Cl157 Cl158", "share_percent": 73, "mixed_with": "motion of the slab's own bonds (16%)", "coupling_percent": 25, "modes": 1, "harmonic_per_cm": {"r²SCAN+rVV10": 358, "rev-vdW-DF2": 348, "PBEsol": 357}, "harmonic_with_D_per_cm": 354, "bond_Å": {"r²SCAN+rVV10": 2.333, "rev-vdW-DF2": 2.338, "PBEsol": 2.319}, "force_constant_eV_per_Å2": 9.8}], "strongest_left_out_for_their_coupling": ["bend of OH on two Al", "Al–O stretch of OH on two Al"], "agreement": "rev-vdW-DF2's wavenumbers lie a mean 2.8% below r²SCAN+rVV10's, and it agrees on the order of 2 of 2 pairs of bands 20 to 200 cm⁻¹ apart. PBEsol's wavenumbers lie a mean 1.7% below r²SCAN+rVV10's, and it agrees on the order of 2 of 2 pairs of bands 20 to 200 cm⁻¹ apart.", "positions_Å": "Al108 -1.76 9.42 10.46; O119 -2.84 8.50 11.99; O126 -3.82 5.96 11.28; H145 -3.52 5.94 12.20; Mo154 -2.94 8.57 13.69; Cl155 -5.14 8.24 14.33; Cl156 -3.34 10.80 14.29; Cl157 -2.62 6.36 14.35; Cl158 -0.77 8.95 14.45"}, "after_the_step": {"moving_atoms": "AlMoH₂O₃Cl₃", "modes_given": "10 of 30", "bands": [{"assignment": "O–H stretch of weakly hydrogen-bonded OH on two Al", "at": "O126", "modes": 1, "harmonic_per_cm": {"r²SCAN+rVV10": 3797, "rev-vdW-DF2": 3670, "PBEsol": 3669}, "with_anharmonicity_per_cm": 3601, "harmonic_with_D_per_cm": 2765, "bond_Å": {"r²SCAN+rVV10": 0.96, "rev-vdW-DF2": 0.971, "PBEsol": 0.972}, "force_constant_eV_per_Å2": 49.5, "hydrogen_bond": "2.60 Å from H to Cl"}, {"assignment": "O–H stretch of OH on Mo", "at": "O159", "modes": 1, "harmonic_per_cm": {"r²SCAN+rVV10": 3695, "rev-vdW-DF2": 3555, "PBEsol": 3562}, "with_anharmonicity_per_cm": 3501, "harmonic_with_D_per_cm": 2688, "normal_intensity_km_per_mol": {"r²SCAN+rVV10": 0.2, "rev-vdW-DF2": 0.2, "PBEsol": 0.1}, "bond_Å": {"r²SCAN+rVV10": 0.968, "rev-vdW-DF2": 0.98, "PBEsol": 0.981}, "force_constant_eV_per_Å2": 46.6}, {"assignment": "bend of OH on Mo", "at": "O159", "modes": 1, "harmonic_per_cm": {"r²SCAN+rVV10": 906, "rev-vdW-DF2": 871, "PBEsol": 863}, "harmonic_with_D_per_cm": 681}, {"assignment": "Mo–O stretch of O on Al and Mo", "at": "O119", "modes": 1, "harmonic_per_cm": {"r²SCAN+rVV10": 893, "rev-vdW-DF2": 865, "PBEsol": 880}, "harmonic_with_D_per_cm": 888, "bond_Å": {"r²SCAN+rVV10": 1.733, "rev-vdW-DF2": 1.743, "PBEsol": 1.734}, "force_constant_eV_per_Å2": 38.5}, {"assignment": "bend of OH on two Al", "at": "O126", "share_percent": 76, "modes": 1, "harmonic_per_cm": {"r²SCAN+rVV10": 849, "rev-vdW-DF2": 822, "PBEsol": 811}, "harmonic_with_D_per_cm": 685}, {"assignment": "Mo–O stretch of OH on Mo", "at": "O159", "coupling_percent": 5, "modes": 1, "harmonic_per_cm": {"r²SCAN+rVV10": 636, "rev-vdW-DF2": 615, "PBEsol": 629}, "harmonic_with_D_per_cm": 615, "normal_intensity_km_per_mol": {"r²SCAN+rVV10": 0.0, "rev-vdW-DF2": 0.4, "PBEsol": 0.3}, "bond_Å": {"r²SCAN+rVV10": 1.924, "rev-vdW-DF2": 1.935, "PBEsol": 1.923}, "force_constant_eV_per_Å2": 17.4}, {"assignment": "Mo–Cl stretch of Cl on Mo", "at": "Cl155 Cl156 Cl157", "share_percent": 61, "mixed_with": "skeletal bend at Mo on three Cl and two O (24%)", "coupling_percent": 13, "modes": 2, "harmonic_per_cm": {"r²SCAN+rVV10": 385, "rev-vdW-DF2": 375, "PBEsol": 387}, "range_per_cm": [373, 385], "harmonic_with_D_per_cm": 381, "bond_Å": {"r²SCAN+rVV10": 2.324, "rev-vdW-DF2": 2.328, "PBEsol": 2.308}, "force_constant_eV_per_Å2": 10.4}, {"assignment": "symmetric Mo–Cl stretch of Cl on Mo", "at": "Cl155", "share_percent": 49, "mixed_with": "motion of the slab's own bonds (19%); skeletal bend at Mo on three Cl and two O (19%)", "coupling_percent": 30, "modes": 1, "harmonic_per_cm": {"r²SCAN+rVV10": 356, "rev-vdW-DF2": 346, "PBEsol": 345}, "harmonic_with_D_per_cm": 357, "bond_Å": {"r²SCAN+rVV10": 2.342, "rev-vdW-DF2": 2.345, "PBEsol": 2.325}, "force_constant_eV_per_Å2": 9.6}, {"assignment": "Mo–Cl stretch of Cl on Mo", "at": "Cl155 Cl156 Cl157", "coupling_percent": 13, "modes": 1, "harmonic_per_cm": {"r²SCAN+rVV10": 308, "rev-vdW-DF2": 300, "PBEsol": 310}, "harmonic_with_D_per_cm": 307, "normal_intensity_km_per_mol": {"r²SCAN+rVV10": 1.2, "rev-vdW-DF2": 0.7, "PBEsol": 0.9}, "bond_Å": {"r²SCAN+rVV10": 2.341, "rev-vdW-DF2": 2.346, "PBEsol": 2.327}, "force_constant_eV_per_Å2": 9.7}], "strongest_left_out_for_their_coupling": ["bend of OH on two Al", "Al–O stretch of O on Al and Mo", "Al–O stretch of OH on two Al", "torsion of OH on Mo"], "agreement": "rev-vdW-DF2's wavenumbers lie a mean 3.2% below r²SCAN+rVV10's, and it agrees on the order of 6 of 6 pairs of bands 20 to 200 cm⁻¹ apart. PBEsol's wavenumbers lie a mean 2.3% below r²SCAN+rVV10's, and it agrees on the order of 6 of 6 pairs of bands 20 to 200 cm⁻¹ apart.", "positions_Å": "Al108 -1.76 9.41 10.47; O119 -2.81 8.44 11.86; O126 -3.83 5.91 11.29; H145 -3.63 6.04 12.22; Mo154 -2.66 8.56 13.58; Cl155 -4.39 7.21 14.40; Cl156 -3.93 10.41 14.36; Cl157 -1.20 6.94 14.32; O159 -1.17 9.72 13.93; H161 -1.46 10.64 13.94"}, "difference_spectrum": {"about": "r²SCAN+rVV10's harmonic spectrum of the moving groups alone, after the step less before, for a field along the normal, with Gaussian lines 20 cm⁻¹ wide at half height. These are its largest peaks above 990 cm⁻¹ that come from the bands given, each as the km/mol of one line of the same height. A band that only shifts makes a loss beside a gain, though one of the two can be too low or too weak to be listed. Gases aren't included. Nor are any groups that were held, whose intensities can change by as much or more, as an adsorbate screens or turns them.", "peaks": [{"per_cm": 3797, "mostly": "O–H stretch of weakly hydrogen-bonded OH on two Al"}, {"per_cm": 3729, "mostly": "O–H stretch of weakly hydrogen-bonded OH on two Al"}], "held_groups": "By PBEsol's forces in fields of ±0.1 V/Å, and with each bond as a local mode, the held bonds' stretches' summed normal intensity goes from 313 to 316 km/mol for 19 O–H."}, "notes": ["The runs before the step had spin. They started from the moments of our DFT code's search for the lowest electronic state, and r²SCAN+rVV10's held the total moment at 1 μB. No other state was tried in VASP.", "The runs after the step had spin. They started from the moments of our DFT code's search for the lowest electronic state, and r²SCAN+rVV10's held the total moment at 1 μB. No other state was tried in VASP.", "Each run's warm-up is at the atoms' fixed density, where VASP warns that the stress and forces aren't correct. Those forces aren't used."], "run_times": ["r²SCAN+rVV10 relaxation in VASP, after a rough warm-up in PBEsol, 2 runs (158 to 159 atoms): 5,054 to 10,243 s each on 32 vCPUs (AMD EPYC).", "r²SCAN+rVV10 force constants and dipole derivatives by finite differences in VASP, after a rough warm-up in PBEsol, 8 runs (158 to 159 atoms): 2,786 to 21,068 s each on 32 vCPUs (AMD EPYC, Intel Xeon).", "rev-vdW-DF2 relaxation in VASP, after a rough warm-up in PBEsol, 2 runs (158 to 159 atoms): 1,652 to 3,523 s each on 32 vCPUs (AMD EPYC, Intel Xeon).", "rev-vdW-DF2 force constants and dipole derivatives by finite differences in VASP, after a rough warm-up in PBEsol, 6 runs (158 to 159 atoms): 1,895 to 11,902 s each on 32 vCPUs (AMD EPYC, Intel Xeon).", "PBEsol relaxation in VASP, after a rough warm-up in PBEsol, 2 runs (158 to 159 atoms): 2,279 to 3,210 s each on 16 vCPUs (AMD EPYC, Intel Xeon).", "PBEsol force constants and dipole derivatives by finite differences in VASP, after a rough warm-up in PBEsol, 6 runs (158 to 159 atoms): 2,367 to 11,807 s each on 16 vCPUs (AMD EPYC).", "PBEsol forces in two fields along the normal in VASP, after a rough warm-up in PBEsol, 2 runs (158 to 159 atoms): 1,783 to 2,230 s each on 16 vCPUs (AMD EPYC)."]}